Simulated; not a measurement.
{"formula": "Ba3Au4Sn4", "space_group": "Immm", "property": "Mössbauer parameters", "of": {"nucleus": "119Sn"}, "method": {"name": "r²SCAN", "program": "dft", "known_error": "In our tests its isomer shifts missed 27 measured ones by 0.12 mm/s on average, and its splittings were typically a quarter off, and too large for tin(II)."}, "notes": ["The parameters are for atoms at rest. Velocities are for the γ ray of 23.87 keV. The splitting has the sign of eQVzz, for the excited level's tabulated quadrupole moment Q of −132 mb (Stone, IAEA, INDC(NDS)-0833, 2021). A site's number counts its element's sites in the structure's order.", "The isomer shift is against CaSnO₃ or SnO₂, from the density at the nucleus by a straight line that is fitted to the measured shifts of 27 sites. How well it ranks similar crystals hasn't been tested.", "Spin–orbit coupling is left out, which can move the gradients at and beside Au and Sn. In our tests it moved some heavy elements' by next to nothing, and Bi's in Bi₂Se₃ by over half."], "structure": {"cell": {"a": 4.784, "b": 4.784, "c": 28.102}, "sites": [["Ba", "2a", 0, 0, 0], ["Ba", "4j", 0.5, 0, 0.3526], ["Au", "4i", 0, 0, 0.4497], ["Au", "4j", 0.5, 0, 0.1954], ["Sn", "4i", 0, 0, 0.2503], ["Sn", "4j", 0.5, 0, 0.0974]], "relaxed_in": "r²SCAN", "starting_structure": "a calculated one from the Alexandria database"}, "values": {"sites": {"Sn1": {"isomer_shift_mm_per_s": 2.24, "quadrupole_splitting_mm_per_s": 1.09, "Vzz_1e21_V_per_m2": -13.1, "asymmetry": 0.07, "Vzz_axis": "along c"}, "Sn2": {"isomer_shift_mm_per_s": 1.99, "quadrupole_splitting_mm_per_s": 0.21, "Vzz_1e21_V_per_m2": -2.49, "asymmetry": 0.12, "Vzz_axis": "along a"}}, "mean_isomer_shift_mm_per_s": 2.11}, "ground_state": {"method": "r²SCAN", "program": "dft", "energy_above_hull_meV_per_atom": 35, "magnetic_order": "none"}, "notes_on_the_results": {"notes": ["At Sn2, a coarser mesh of k-points changes the quadrupole splitting by 0.02 mm/s.", "By Löwdin's projections, Sn1's valence shell holds 1.55 s and 2.75 p electrons, of which the p orbital along the axis of Vzz holds 1.05 electrons, and the two across it 0.85 each on average; Sn2's valence shell holds 1.47 s and 3.06 p electrons, of which the p orbital along the axis of Vzz holds 1.05 electrons, and the two across it 1.01 each on average. These counts move charge from anions to cations, so they compare only between sites with like neighbours, and to about 0.03 electron. In our tests an imbalance of under 0.2 electron followed the gradient poorly. In a few test crystals an s electron was worth about +3.6 mm/s of shift, and a p electron −0.4."]}, "run_times": {"this_property": ["r²SCAN single point with electric field gradients (11 atoms, 675 k-points): 24 s on 16 vCPUs (AMD EPYC).", "r²SCAN single point with electric field gradients (11 atoms, 288 k-points): 40 s on 4 vCPUs (AMD EPYC).", "r²SCAN single point (11 atoms, 288 k-points): 64 s on 4 vCPUs (AMD EPYC).", "Together these used 13 vCPU-minutes."]}}